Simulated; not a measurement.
{"formula": "CsSrCuI4", "space_group": "P2_1/m", "property": "orbital make-up of the electronic states", "method": {"name": "r²SCAN+rVV10, with Löwdin's projections of the states", "program": "our DFT code", "known_error": "In our tests on 61 crystals, our DFT code and VASP agreed within 0.05 eV on a centre and 1 point on a share nine times in ten, but another choice of orbitals often changes a share by 10 to 60% of itself, and typically moves a centre by 0.1 eV, or by 0.3 for an early metal's d and 0.7 for a metal's p."}, "notes": ["Our DFT code projects the states on free atoms' orbitals, made orthogonal by Löwdin's method, and our own script averages over energy, so counts and shares are approximate.", "A shell's centre is the mean energy of the middle 80% of its filled states, over all its element's atoms, and its marks are the means around their 10% and 90% points. Its count includes its share of the bonds, so a formally empty shell has one too.", "Energies are from the valence-band top, and states are counted down to −12 eV, or −17 for Cs 5p and I 5p. A shell may have gaps between its marks, so its centre is a mean and needn't be a level. Weight in a distant band can pull a mark far out, and the centre too.", "The shares of the highest filled and the lowest empty state are means over any states that are degenerate with them. Those within 0.3 eV can differ, since a flatter band nearby can outweigh that state.", "The empty d shell of Sr is projected on for the shares, and not for the counts.", "The empty d shell of Cs isn't projected on, so the other atoms' shares take in part of that weight.", "The d shell of Sr is wide enough to take in part of the neighbours' states, so its weight in the filled states can be too high.", "These states are calculated without spin–orbit coupling, which would split Cs 5p and I 5p.", "The remaining notes are on the crystal's structure and ground state.", "r²SCAN binds monovalent Cu in halides too weakly against divalent Cu and the metal, by 0.3 to 0.5 eV for each Cu atom in our tests against measurement. So it makes the real CuCl, CuBr and CuI unstable, and halides with less Cu too stable.", "r²SCAN+rVV10 puts Cu's and Ag's filled d levels too high, so such a compound's gap is typically 1 to 2 eV too narrow, and can close."], "caution": "Some of these results are doubtful; see the notes after them.", "values": {"filled_shells": {"Cs 5p": {"electrons_per_atom": 6.0, "centre_eV": -8.46, "lower_mark_eV": -8.5, "upper_mark_eV": -8.4}, "Cu 3d": {"electrons_per_atom": 9.9, "centre_eV": -1.0, "lower_mark_eV": -2.7, "upper_mark_eV": -0.2}, "I 5p": {"electrons_per_atom": 5.6, "centre_eV": -2.48, "lower_mark_eV": -3.7, "upper_mark_eV": -0.9}}, "shares_within_0.3_eV_of_the_valence_band_top_percent": {"Cu 3d": 58, "I 5p": 39, "Sr 4d": 1, "the rest": 2}, "shares_within_0.3_eV_of_the_conduction_band_bottom_percent": {"Sr 4d": 48, "I 5p": 4, "Cu 3d": 1, "the rest": 47}, "shares_of_the_highest_filled_state_percent": {"Cu 3d": 53, "I 5p": 45, "the rest": 1}, "shares_of_the_lowest_empty_state_percent": {"Sr 4d": 12, "I 5p": 3, "the rest": 85}}, "structure": {"cell": {"a": 7.144, "b": 8.016, "c": 10.205, "beta": 108.86}, "sites": [["Cs", "2e", 0.1811, 0.25, 0.4441], ["Sr", "2e", 0.67, 0.25, 0.9432], ["Cu", "2e", 0.1152, 0.25, 0.8172], ["I", "2e", 0.1447, 0.25, 0.0766], ["I", "2e", 0.7595, 0.25, 0.6411], ["I", "4f", 0.3125, 0.5103, 0.7786]], "relaxed_in": "r²SCAN+rVV10", "starting_structure": "a calculated one from the Alexandria database"}, "ground_state": {"method": "r²SCAN+rVV10", "program": "our DFT code", "energy_above_hull_meV_per_atom": 15, "magnetic_order": "none"}, "notes_on_the_results": {"notes": ["The highest energy at which Cs 5p holds most of the states is −8.40 eV, and the next band begins 3.90 eV above that.", "The rest of the states lies in shells that aren't named, such as most elements' outer s, or in no orbital, as between the atoms. At the conduction-band bottom it is so large that the named shells are a poor description. Most metals' empty p shells aren't projected on, so their neighbours' counts and shares take in part of that weight."]}, "run_times": {"this_property": ["Our DFT code, r²SCAN+rVV10 single point with density of states, 2 runs (14 atoms, 36 k-points, 336-point k-mesh for the density of states): 1.8 to 2.0 min each on 16 vCPUs (Intel Xeon).", "Of these, the runs added for the analysis of the shells (methods run: r²SCAN+rVV10) used 32 vCPU-minutes.", "Of these, the runs added for the analysis of the band edges (methods run: r²SCAN+rVV10) used 28 vCPU-minutes.", "A calculation may also rest on runs that weren't added for it."]}}